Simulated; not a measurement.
{"formula": "SrCo2F6", "space_group": "P-31m", "property": "Bader charges", "method": {"name": "r²SCAN+U (U = 2.3 eV on Co), with Bader's analysis of the density", "program": "our DFT code", "known_error": "In our tests on over 100 crystals, our DFT code's and VASP's mean charges of an element differed by 0.01 e in the median, and by about 0.3 e at most, in perchlorates, where our DFT code's match a calculation with all the electrons."}, "notes": ["A Bader charge is not an oxidation state: in a salt it's usually smaller, and in an alloy it also counts how the atoms share the space.", "Our own script averages the atoms' charges, and gives any maximum of the density on a bond between two like atoms of a non-metal or metalloid to those atoms.", "The remaining notes are on the crystal's structure and ground state.", "In our tests on five chlorides and bromides, the gap in r²SCAN with a U was up to 1.5 eV too narrow. We have tested no fluoride, whose gap may be several eV too narrow.", "r²SCAN+U can choose the wrong magnetic order, or give one to a crystal that really has none."], "caution": "The crystal's structure or ground state is in some doubt; see the notes after the results.", "structure": {"cell": {"a": 5.37, "c": 5.166}, "sites": [["Sr", "1a", 0, 0, 0], ["Co", "2d", "1/3", "2/3", 0.5], ["F", "6k", 0.358, 0, 0.2881]], "relaxed_in": "r²SCAN+U (U = 2.3 eV on Co)", "starting_structure": "a calculated one from the Alexandria database"}, "values": {"mean_charges_e": {"Sr": 1.75, "Co": 1.54, "F": -0.81}, "mean_basin_volumes_Å3": {"Sr": 17.6, "Co": 9.2, "F": 15.5}}, "ground_state": {"method": "r²SCAN+U", "program": "our DFT code", "energy_above_hull_meV_per_atom": 27, "magnetic_order": "ferromagnetic", "kind_of_order_is_decided_in_this_method": false}, "notes_on_the_results": {"notes": ["The remaining notes are on the crystal's structure and ground state.", "The magnetic order is undecided, since the lowest states are too close to rank with confidence."]}, "run_times": {"this_property": ["Our DFT code, r²SCAN+U single point with Bader charges (9 atoms, 392 k-points, spin-polarised): 40 s on 4 vCPUs (AMD EPYC)."]}}